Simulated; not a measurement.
{"subject": "Segregation of Si in place of Ni to the (111) twin boundary of NiSi (MnP type)", "series": ["Guests in place of Ni at the (111) twin boundary of NiSi (MnP type), in which the guest changes", "Si in place of Ni at the grain boundaries of NiSi (MnP type), in which the boundary changes"], "method": "Plane-wave PAW r²SCAN, at a cutoff of 480 eV, with no spin–orbit coupling, zero-point energy or entropy. The periodic cell has 240 sites and one guest for every 1.14 nm² of the boundary, 10.1 Å from its images. Its size is fixed, and its second boundary, whose atoms are held, is 12.7 Å away. The learned potential PET-MAD proposed forms at the boundary from 55 starts. r²SCAN relaxed 7 of those forms, mostly the likeliest to be lowest. The perfect crystal, in a cell of 96 sites, was searched likewise. A guest beside a vacancy wasn't tried, and a large one may lie lower there. Relaxations ran to 0.015 eV/Å, looser than the program's default, on 4 k-points with a Gaussian smearing of 0.25 eV. Each energy is a single point on 21 k-points, at a smearing of 0.15 eV, with a search for lower electronic states, extrapolated to no smearing. In those the program solves a few k-points and interpolates to the rest, which isn't its default, and the search's trials take a coarser mesh. The other cells' meshes are about as dense. The other methods are such single points on r²SCAN's lowest structures, scaled to their own volume of NiSi: PBEsol (360 eV, lengths × 0.9978) and RPBE (360 eV, lengths × 1.0162). Neighbours are an element's atoms up to 1.25 times as far as its nearest. A Bader charge is left out where the program warned that the basins are ill-defined. A segregation energy is a form's energy less that of the guest's lowest form in the perfect crystal, so a negative one means that the boundary binds it. Whether the guest would dissolve or precipitate isn't tested.", "known_errors": "In our tests on 6 cases in conducting compounds, twice the area moved the lowest segregation energy by 0.03 eV on average (3% of the mean size, and at most 0.05 eV), and the change in the work of separation by 0.02 eV on average (2% of the mean size, and at most 0.03 eV). Harder searches on other potentials found a form over 0.05 eV lower, in the bulk or at the boundary, in 1 of 20 random cases, and on the faces in 1 of 20. The wider cells were of NiAl, RuAl and TiN, the searches were in those, ZrN and TaN, and neither had a silicide or an antisite.", "lab_check": "Too few measurements could be compared to pass or fail our segregation energies in conducting compounds. Against the only one, a loosely measured free energy in NiAl, r²SCAN bound the guest too strongly, by 438% of the measured size.", "clean_boundary": {"method": "r²SCAN", "crystal": "MnP type", "disorientation_deg": 83.43, "energy_J_m2": 0.748, "excess_volume_A": 0.21, "work_of_separation_J_m2": 3.09, "roomiest_hole_radius_A": 2.15, "roomiest_hole_radius_in_the_bulk_A": 1.93, "repeat_in_coincidence_cells": 1, "found_by": "A search of 1,863 trials on interatomic potentials, ranked by the learned PET-MAD, varied the grains' slide, the boundary's number of atoms and its repeat, at the crystal's composition. r²SCAN relaxed the lowest candidates, and this is the lowest of those that ended soundly, or the simplest that ties with it."}, "in_the_perfect_crystal": [{"form": "in place of Ni", "r²SCAN": {"site_without_the_guest": {"neighbours": "6 Si at a mean 2.34 Å and 4 Ni at a mean 2.67 Å", "Voronoi_volume_A3": 11.5}, "guest_to_neighbours_A": {"Si": [2.39, 2.39, 2.4, 2.49, 2.53, 2.53], "Ni": [2.51, 2.58, 2.72, 2.73]}, "guest_Voronoi_volume_A3": 12.6, "largest_move_of_the_host_A": 0.18, "guest_Bader_charge_e": 0.16}}], "at_the_boundary": [{"form": "in place of Ni, 0.7 Å from the plane", "such_places_per_nm2": 5.25, "r²SCAN": {"site_without_the_guest": {"neighbours": "5 Si at a mean 2.33 Å and 5 Ni at a mean 2.75 Å", "Voronoi_volume_A3": 12.7}, "guest_off_that_site_A": 0.91, "guest_to_neighbours_A": {"Ni": [2.26, 2.32, 2.43], "Si": [2.49, 2.51, 2.52, 2.61, 2.99, 3.03, 3.06]}, "guest_Voronoi_volume_A3": 13.6, "largest_move_of_the_host_A": 0.19, "guest_Bader_charge_e": 0.28, "segregation_energy_eV": -1.32}}, {"form": "in place of Ni, on the plane (the roomiest site)", "such_places_per_nm2": 2.63, "r²SCAN": {"site_without_the_guest": {"neighbours": "6 Si at a mean 2.43 Å and 5 Ni at a mean 2.81 Å", "Voronoi_volume_A3": 12.9}, "guest_off_that_site_A": 0.44, "guest_to_neighbours_A": {"Ni": [2.37, 2.37, 2.62], "Si": [2.41, 2.42, 2.44, 2.44, 3.01, 3.01]}, "guest_Voronoi_volume_A3": 13.8, "largest_move_of_the_host_A": 0.19, "guest_Bader_charge_e": 0.04, "segregation_energy_eV": -1.16}}, {"form": "in place of Ni, 1.3 Å from the plane", "such_places_per_nm2": 5.25, "r²SCAN": {"site_without_the_guest": {"neighbours": "5 Si at a mean 2.29 Å and 5 Ni at a mean 2.76 Å", "Voronoi_volume_A3": 11.9}, "guest_to_neighbours_A": {"Ni": [2.39, 2.47, 2.56, 2.73], "Si": [2.39, 2.47, 2.5, 2.5, 2.51]}, "guest_Voronoi_volume_A3": 13.0, "largest_move_of_the_host_A": 0.21, "segregation_energy_eV": -0.88}}, {"form": "in place of Ni, on the plane", "such_places_per_nm2": 2.63, "r²SCAN": {"site_without_the_guest": {"neighbours": "6 Si at a mean 2.31 Å and 5 Ni at a mean 2.93 Å", "Voronoi_volume_A3": 11.6}, "guest_to_neighbours_A": {"Ni": [2.43, 2.43, 2.74], "Si": [2.43, 2.43, 2.49, 2.49, 2.5, 2.5]}, "guest_Voronoi_volume_A3": 12.7, "largest_move_of_the_host_A": 0.23, "guest_Bader_charge_e": -0.02, "segregation_energy_eV": -0.75}}, {"form": "in place of Ni, 2.5 Å from the plane", "such_places_per_nm2": 5.25, "r²SCAN": {"site_without_the_guest": {"neighbours": "6 Si at a mean 2.33 Å and 4 Ni at a mean 2.73 Å", "Voronoi_volume_A3": 11.6}, "guest_to_neighbours_A": {"Si": [2.37, 2.38, 2.41, 2.45, 2.5, 2.53], "Ni": [2.46, 2.53, 2.79]}, "guest_Voronoi_volume_A3": 12.8, "largest_move_of_the_host_A": 0.21, "segregation_energy_eV": -0.42}}, {"form": "in place of Ni, 2.8 Å from the plane (the tightest site)", "such_places_per_nm2": 5.25, "r²SCAN": {"site_without_the_guest": {"neighbours": "6 Si at a mean 2.33 Å and 4 Ni at a mean 2.67 Å", "Voronoi_volume_A3": 11.3}, "guest_to_neighbours_A": {"Si": [2.39, 2.42, 2.42, 2.43, 2.57, 2.6], "Ni": [2.49, 2.51, 2.72, 2.84]}, "guest_Voronoi_volume_A3": 12.7, "largest_move_of_the_host_A": 0.25, "segregation_energy_eV": -0.27}}], "lowest_form": {"segregation_energy_eV": {"r²SCAN": -1.32, "PBEsol": -1.43, "RPBE": -1.17}, "agreement": "The methods agree on the sign. In r²SCAN, PBEsol and RPBE the boundary binds the guest. They span 0.26 eV, or 18% of the largest."}, "cohesion": {"method": "The cell is parted at the weakest cut that was found for the clean boundary (others may be as weak) by 13 Å of vacuum, with a dipole correction, and relaxed. The change in the work of separation is the guest's energy on the faces less that in its lowest form at the boundary (Rice and Wang's measure), so a positive one strengthens it and a negative one embrittles it. This is ideal brittle parting, with no plasticity, and it matters only as far as the guest gathers there. r²SCAN relaxed 5 of the potential's forms on the faces.", "lab_check": "Too few measurements could be compared to pass or fail our changes to cohesion in conducting compounds. r²SCAN had the right sign for 0 of 2 guests that mechanical tests find to strengthen NiAl's boundaries, or for 2 of 2 with the guest left where the cut finds it. No other compound was checked.", "with_the_guest_in_its_lowest_form_on_or_just_under_either_face": {"form": "0.5 Å beyond the outermost plane of a face that ends in Ni, with one Ni site left empty 2.6 Å away", "r²SCAN": {"site_without_the_guest": {"neighbours": "3 Si at a mean 2.19 Å and 3 Ni at a mean 2.78 Å"}, "guest_off_that_site_A": 2.62, "guest_to_neighbours_A": {"Ni": [2.32, 2.66], "Si": [2.37, 2.41, 2.49]}, "largest_move_of_the_host_A": 0.18, "guest_Bader_charge_e": 0.18, "change_in_work_function_eV": 0.05, "segregation_energy_eV": -3.18}, "change_in_work_of_separation_eV_per_guest": {"r²SCAN": -1.86, "PBEsol": -1.63, "RPBE": -1.56}, "at_this_coverage": {"r²SCAN": {"J_m2": -0.26, "percent_of_the_clean_work": -8.4}}, "agreement": "The methods agree on the sign. In r²SCAN, PBEsol and RPBE it lowers the work of separation of the boundary. They span 0.30 eV, or 16% of the largest."}, "with_the_guest_left_where_that_cut_finds_it": {"form": "in place of Ni, 0.6 Å beneath the outermost plane of a face that ends in Ni and Si, though open to the vacuum", "r²SCAN": {"site_without_the_guest": {"neighbours": "5 Si at a mean 2.31 Å and 3 Ni at a mean 2.61 Å"}, "guest_to_neighbours_A": {"Ni": [2.35, 2.48, 2.5], "Si": [2.42, 2.51, 2.6, 2.6]}, "largest_move_of_the_host_A": 1.45, "guest_Bader_charge_e": 0.11, "change_in_work_function_eV": 0.05, "segregation_energy_eV": -2.05}, "change_in_work_of_separation_eV_per_guest": {"r²SCAN": -0.74, "PBEsol": -0.56, "RPBE": -0.66}, "at_this_coverage": {"r²SCAN": {"J_m2": -0.1, "percent_of_the_clean_work": -3.4}}, "agreement": "The methods agree on the sign. In r²SCAN, PBEsol and RPBE it lowers the work of this parting, which isn't the easiest. They span 0.18 eV, or 24% of the largest."}}, "structure": {"about": "The lowest form at the boundary, relaxed in r²SCAN, in Å, from the guest outwards. The boundary is normal to z.", "cell": [[10.385, 6.233, 0.0], [-7.94, 6.233, 0.0], [0.0, 0.0, 25.423]], "atoms": "Si 0.00 0.00 0.00; Ni 0.07 -0.11 2.26; Ni 2.23 -0.07 0.66; Ni -0.72 2.22 -0.68; Si 1.56 1.83 -0.66; Si -0.77 -2.33 -0.50; Si -2.32 0.60 -0.77; Si 1.74 -1.65 -1.01; Si -0.68 -2.31 1.78; Si 1.48 1.72 2.01; Si -2.22 0.64 2.02; Ni -0.76 2.37 1.95; Ni -2.17 -1.38 -1.95; Si -0.40 -0.60 -3.22; Si 1.78 -1.68 2.33; Ni 1.01 1.20 -3.06; Ni 1.34 3.63 0.71; Ni -3.91 -0.09 0.66; Ni 1.81 -1.33 -3.31; Ni 1.03 -3.82 -0.64; Si -0.70 2.71 -2.87; Ni -2.96 -2.64 0.65; Si 3.94 0.63 -0.68; Ni -2.12 -1.34 3.19; Ni 3.13 -2.61 0.64; Si -2.85 0.39 -3.27; Ni -2.98 2.37 -2.12; Ni 1.06 -3.85 1.95; Si 3.93 0.67 2.00; Ni 3.16 2.38 -2.14; Ni -1.16 -3.85 -2.14; Si -0.40 -0.56 4.53; Ni 3.99 -1.35 -1.83; Si -2.46 3.86 -0.48; Si 3.26 0.39 -3.24; Si -0.06 4.51 -0.99; Ni 1.02 1.21 4.35; Si 1.12 -3.52 -2.86; Si -4.35 -1.67 -1.01; Ni -1.13 1.16 -4.62; Si -2.49 3.92 1.78; Si -0.70 2.73 4.16; Si -4.69 1.69 -0.65; Ni -0.28 -2.60 -4.38; Ni -2.98 2.39 3.40; Si -0.07 4.57 2.33; Ni 1.84 -1.33 4.65; Si -4.33 -1.65 2.32; Ni 3.15 2.40 3.43; Si 1.74 3.37 -3.62; Ni 3.99 -1.32 3.14; Ni -1.15 -3.84 3.41; Si -2.56 -2.90 -3.65; Si -4.66 1.69 1.96; Si 3.62 3.90 -0.48; Si -2.85 0.43 4.56; Si -2.82 -4.59 -0.65; Si 1.12 -3.50 4.16; Si 3.27 0.42 4.55; Ni -4.29 -1.36 -3.38; Si -0.37 -5.58 -0.69; Si 3.64 3.92 1.79; Ni 2.15 4.89 -1.84; Si 1.13 1.48 -5.33; Si -2.81 -4.57 1.95; Si 3.55 -2.86 -3.60; Ni 5.36 2.35 -0.64; Si -1.02 -0.84 -5.76; Ni 0.01 4.88 -3.34; Si -0.37 -5.58 1.98; Ni -2.12 3.65 -4.34; Ni -5.10 1.20 -3.04; Si 1.44 -1.83 -5.66; Ni -1.13 1.18 5.91; Ni -6.09 -0.13 -0.90; Ni 5.37 2.38 1.96; Ni 2.82 -0.06 -5.52; Si 1.74 3.38 4.91; Ni 2.16 4.90 3.14; Ni -0.28 -2.57 5.65; Ni 6.15 -0.17 -0.91; Si -2.54 -2.86 4.92; Ni -3.28 -0.06 -5.54; Ni -4.26 -1.33 4.67; Ni -6.08 -0.11 2.21; Ni 6.14 -0.13 2.22; Si 5.72 -0.59 -3.17; Si 5.41 2.72 -2.86; Si 3.57 -2.85 4.90; Si -1.02 -5.84 -3.24; Ni 0.02 4.90 4.66; Ni -5.10 1.22 4.33; Ni 4.97 1.15 -4.60; Si 1.13 1.48 6.63; Ni 0.69 -5.08 -4.60; Ni -2.42 -2.60 -5.92; Ni 4.00 3.66 -4.34; Si -2.54 2.11 -6.12; Ni -2.11 3.66 5.65; Ni 0.70 -0.08 -7.08; Si -1.02 -0.82 7.06; Si -0.40 4.40 -5.67; Ni 1.86 3.64 -5.91; Si -6.50 -0.58 -3.16; Ni -0.28 2.41 -6.84; Si 5.73 -0.57 4.47; Si 1.44 -1.82 6.98; Si 5.42 2.74 4.17; Si 3.57 2.11 -6.11; Ni 2.83 -0.05 6.83; Si -0.72 -4.14 -6.12; Ni 3.69 -2.60 -5.89; Si -4.99 1.47 -5.32; Si -1.02 -5.82 4.54; Ni -3.28 -0.05 6.84; Si -4.67 -1.83 -5.68; Si 5.08 -0.83 -5.75; Ni 0.70 -5.06 5.90; Ni 4.98 1.17 5.90; Ni 7.12 1.19 -3.03; Ni 4.00 3.67 5.65; Si -6.49 -0.56 4.47; Ni 1.54 -3.82 -6.82; Ni -2.41 -2.59 7.20; Si -2.54 2.12 7.41; Si -0.39 4.41 6.97; Ni 1.86 3.65 7.20; Ni -1.43 -1.32 -8.07; Si 2.96 0.21 -7.81; Ni 8.33 -0.11 0.65; Ni 0.70 -0.07 8.38; Si -4.98 1.48 6.62; Ni 7.12 1.22 4.33; Si -3.15 0.21 -7.82; Ni 3.69 -2.58 7.19; Ni -0.28 2.42 8.13; Si 3.57 2.12 7.41; Si -0.71 -4.12 7.41; Si 0.80 -2.08 -8.26; Si -4.67 -1.82 6.98; Si -0.71 0.85 -8.56; Si 5.09 -0.82 7.05; Si 1.44 3.17 -8.18; Ni -5.41 -0.08 -7.08; Ni -2.42 2.37 -8.40; Si 7.22 1.46 -5.32; Ni 1.55 -3.81 8.12; Si -2.84 -3.06 -8.19; Si -7.13 -0.83 -5.76; Ni -0.59 -3.87 -8.40; Ni 5.82 2.41 -6.84; Si -1.03 4.15 -8.26; Si 3.26 -3.06 -8.18; Ni 4.68 -1.32 -8.06; Ni 3.69 2.37 -8.40; Ni 1.56 1.20 -9.31; Ni -1.43 -1.31 9.37; Si 2.96 0.22 9.12; Si -3.15 0.22 9.12; Si 0.80 -2.07 9.56; Ni 6.80 -0.09 -7.07; Ni 2.84 4.92 -8.07; Si 7.24 1.48 6.62; Si -0.71 0.86 9.86; Si -1.32 -6.03 -7.82; Ni -5.41 -0.07 8.38; Ni 2.53 -1.31 -9.58; Si -5.31 -2.08 -8.26; Si -7.13 -0.82 7.05; Si 1.43 3.18 9.48; Si 5.39 0.84 -8.56; Ni -2.42 2.38 9.70; Ni 5.83 2.42 8.13; Ni -3.57 -1.31 -9.58; Si -2.84 -3.06 9.48; Ni -4.55 1.20 -9.31; Ni -0.59 -3.86 9.69; Si -1.03 4.16 9.56; Si 3.27 -3.05 9.47; Ni 8.93 -0.07 -5.53; Si -1.35 -0.97 -10.41; Ni 4.68 -1.31 9.36; Ni 3.69 2.38 9.69; Ni 1.56 1.21 10.61; Ni 6.81 -0.07 8.37; Ni 0.70 4.92 -9.58; Ni 0.38 -2.51 -10.51; Ni -0.67 1.23 -10.76; Ni -2.72 -5.03 -9.31; Ni 2.85 4.92 9.36; Si -6.82 0.85 -8.56; Si 1.06 -0.31 -10.93; Si -1.32 -6.02 9.12; Si -5.31 -2.07 9.56; Si 0.77 2.94 -10.73; Ni -1.45 3.72 -10.51; Ni 2.54 -1.31 10.88; Ni 8.94 -0.05 6.83; Si 5.40 0.86 9.86; Si -2.89 1.92 -10.76; Si 3.22 1.92 -10.76; Si 4.76 -0.97 -10.41; Si 2.61 -3.29 -10.73; Ni -3.57 -1.31 10.88; Ni -4.55 1.21 10.61; Si -1.06 -4.31 -10.76; Si -3.50 -3.29 -10.73; Si -1.35 -0.97 11.71; Ni 0.71 4.93 10.88; Si -6.82 0.86 9.86; Si -5.05 -0.31 -10.93; Ni -2.72 -5.03 10.61; Ni 0.38 -2.51 11.81; Ni 5.44 1.23 -10.76; Ni -0.67 1.23 12.06; Ni -5.72 -2.51 -10.51; Si 1.06 -0.31 12.23; Ni -2.75 -0.01 -12.06; Si 0.77 2.94 12.03; Ni -1.81 -2.54 -12.06; Ni -1.45 3.72 11.81; Ni 3.36 -0.01 -12.06; Si -2.89 1.92 12.06; Si 3.22 1.92 12.06; Si 4.76 -0.97 11.71; Si 2.61 -3.29 12.03; Ni -6.78 1.23 -10.76; Si -7.46 -0.97 -10.41; Si -1.06 -4.31 12.06; Ni 2.46 3.69 -12.06; Si -3.50 -3.29 12.03; Ni 4.30 -2.54 -12.06; Si 7.17 -0.31 -10.93; Si -5.05 -0.31 12.23; Ni 5.44 1.23 12.06; Ni -5.72 -2.51 11.81; Ni -6.78 1.23 12.06; Si -7.46 -0.97 11.71; Si 7.17 -0.31 12.23; Ni -8.86 -0.01 -12.06"}, "run_times": ["relaxations with the learned potential PET-MAD, which propose the guest's sites, 3 runs (96 to 240 atoms): 37 to 625 s each on 16 vCPUs (AMD EPYC, Intel Xeon).", "r²SCAN relaxation, 2 runs (96 atoms): 98 to 160 s each on 8 vCPUs (AMD EPYC).", "r²SCAN single point, with a search for lower electronic states, in the DFT code, 2 runs (96 atoms): 336 to 422 s each on 8 vCPUs (AMD EPYC).", "PBEsol stresses of the perfect crystal, for its lattice, in the DFT code (8 atoms): 54 s on 16 vCPUs (AMD EPYC).", "PBEsol single point, with a search for lower electronic states, in the DFT code, 2 runs (96 atoms): 165 to 227 s each on 8 vCPUs (AMD EPYC).", "RPBE stresses of the perfect crystal, for its lattice, in the DFT code (8 atoms): 49 s on 16 vCPUs (AMD EPYC).", "RPBE single point, with a search for lower electronic states, in the DFT code, 2 runs (96 atoms): 156 to 180 s each on 8 vCPUs (AMD EPYC).", "r²SCAN relaxation, 4 runs (240 atoms): 13 to 26 s each on one H200.", "r²SCAN relaxation, 13 runs (240 atoms): 178 to 805 s each on 16 vCPUs (AMD EPYC, Intel Xeon).", "r²SCAN single point, with a search for lower electronic states, in the DFT code (240 atoms): 59 s on one H100.", "r²SCAN single point, with a search for lower electronic states, in the DFT code, 6 runs (240 atoms): 894 to 1,243 s each on 32 vCPUs (AMD EPYC, Intel Xeon).", "PBEsol single point, with a search for lower electronic states, in the DFT code, 5 runs (240 atoms): 33 to 43 s each on one H200.", "RPBE single point, with a search for lower electronic states, in the DFT code, 5 runs (240 atoms): 29 to 51 s each on one H200.", "r²SCAN single point, with a search for lower electronic states, in the DFT code, 4 runs (240 atoms): 107 to 115 s each on one H200."]}